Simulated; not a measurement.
{"step": "Pt(CH3)2(CO)2* → Pt(CH3)(CO)2* + CH3*", "covered_by": "Pt*, 28 in the cell, or 17.7 a nm²", "face": "PtSi(011)", "about": "Part of a network of reactions for the thermal atomic layer deposition of PtSi on itself. The slab was cut from the crystal at rev-vdW-DF2's lattice (a = 5.657, b = 3.626, c = 5.967 Å), and is 8.2 Å thick, with its lowest 50% of atoms held and Si outermost. In rev-vdW-DF2 it had the lowest surface energy of 37 endings of 9 low-index faces that aren't polar, each in its smallest cell, at chemical potentials midway between those of the film's equilibria with its two neighbouring solids. In rev-vdW-DF2's tests of this slab with Cl, CO and an adatom, a finer k-mesh than the energies' moved an energy of adsorption by up to 0.02 eV (1.4%), and more held layers by 0.11 eV (9.7%), where the percentages are of those energies' mean size.", "method": "Plane-wave PAW DFT in our DFT code. rev-vdW-DF2 made the structures and vibrations, from starts that learned potentials proposed, and r²SCAN+rVV10, optB88-vdW and RPBE are single points on those structures. optB88-vdW is close kin to rev-vdW-DF2, so their agreement shows little. RPBE has no dispersion, so it binds large fragments too weakly, to the slab and to each other. A star marks what is adsorbed. Energies are electronic, with no zero-point energy unless they say so. PET-MAD ran with D3 dispersion. The slab is Pt48Si48, with its lowest 48 atoms held, in a cell of 1.58 nm² by 27.5 Å, with a dipole correction. Its k-mesh is 2×2 shifted for structures and 2×2 shifted for energies, which are extrapolated from a Gaussian smearing of 0.2 eV. Each energy had a search for lower electronic states. rev-vdW-DF2's also tested for a magnet, and the other methods have spin only where it found one. In a bond or a structure the slab's atoms are marked (s) and the layer's (l), and z is from the slab's highest atom under the layer alone. Atoms count as bonded within 1.22 times the sum of their covalent radii plus 0.1 Å, and hollows of different stacking aren't told apart. Wavenumbers are with the slab held still, so by the reduced mass the stretch of a bond to one of its atoms is too low, by up to about half where that atom is much the lighter. The layer is held still too, so the stretch of a heavy atom's bond to one of its light atoms can be several times too low. The layer serves as the surface. Its atoms stay near their places in the lowest arrangement found in which all touch the slab, and none of the slab's moves by over about 1.8 Å. Each energy is taken against that layer alone. Whatever the equation names is added to the whole layer. Whether such a layer would form, or last at a process's temperature, isn't tested here. Each reactant and product is at its lowest found, in a cell of its own with the whole layer.", "the_layer_alone_in_rev-vdW-DF2": {"copies_by_their_bonds": {"Pt to 1 Si": 14, "Pt to 1 Pt and 2 Si": 4, "Pt to 2 Pt and 1 Si": 4, "Pt to 1 Pt and 1 Si": 4, "Pt to 3 Pt and 2 Si": 2}, "contacts_of_bonding_length_between_copies": {"Pt–Pt": 84}, "it_rebuilds_the_face": "It moves atoms of the slab by up to about 1.1 Å."}, "search": "The learned potential PET-MAD began 18 scans and 40 guesses with the bonds half made, and refined the lowest. DFT tried 2 of its lowest paths, and a lower one may exist. Moves between sites are taken to be faster than the step.", "known_errors": ["Against 15 barriers of small molecules on Ru, Rh, Ir and NiAl, derived from measurements (three are those of functionals that match molecular beams, one of them RPBE), the mean absolute error was 0.41 eV (46% of the mean size) in rev-vdW-DF2, 0.50 (55%) in r²SCAN+rVV10, 0.35 (39%) in optB88-vdW and 0.16 (18%) in RPBE. On average rev-vdW-DF2 put the 7 from the gas 0.56 eV (77%) too low, the 5 splittings on the surface 0.29 eV (31%) too low and the 3 recombinations 0.28 eV (22%) too high. In rev-vdW-DF2, 29 differences between them of over 0.2 eV (0.87 on average) were 58% off, and 86% had the right sign. So rev-vdW-DF2 missed our pass mark (0.2 eV and 25%, with differences under 50% off and 85% right in sign). RPBE met it. Trends between faces are barely tested. No measured case had a halogen, a precursor or a large ligand, or was on Mo or a silicide.", "In all 26 whole reactions that were checked against tabulated enthalpies (of metal halides, carbonyls and RuO₄), all four methods put the way from the gaseous precursor to the film too far uphill, by a mean 1.6 to 1.9 eV a molecule (47% to 57% of the mean size). Their spread doesn't show this error, and how it's shared among the steps is unknown.", "That check is of clean faces. Among spectators only two values were checked, water's binding among O on Ru and CO's barrier to burning among O on Rh (with 0.44 of a layer, against the measured 0.5), and the mean absolute error was 0.18 eV (20% of the mean size) in rev-vdW-DF2, 0.33 (37%) in r²SCAN+rVV10, 0.18 (21%) in optB88-vdW and 0.27 (30%) in RPBE. These are too few for a pass.", "A lower arrangement may exist. A fragment that is no step's reactant has seldom had such a start.", "Of 161 random states and tops on covered faces, a search twice as long from another seed found one lower by over 0.1 eV for 29 (18%), by 1.12 eV at most, and only a higher one for 25. It found one for 1 of the 2 that had none.", "In 14 random cases with no spin in the narrower cells, VASP's r²SCAN+rVV10 gave the saddles' heights over their two ends within 0.008 eV of this program's on average (1.0% of their mean size), and 0.04 eV at worst."], "outcome": "The top is a saddle that was converged on DFT's forces, with a negative curvature along its mode. DFT relaxations from its two sides gave the structures before and after it. Those could stop at 0.05 eV/Å, so either may be a shelf and no true minimum.", "top_above_the_reactants_eV": {"covered": {"rev-vdW-DF2": 0.5, "r²SCAN+rVV10": 0.47, "optB88-vdW": 0.5, "RPBE": 0.54, "range": "0.07 eV, 14% of their mean size (0.03 eV without RPBE)"}}, "top_above_the_free_molecule_eV": {"covered": {"rev-vdW-DF2": -1.99, "r²SCAN+rVV10": -2.28, "optB88-vdW": -1.99, "RPBE": -0.25, "range": "2.03 eV, 125% of their mean size (0.29 eV without RPBE)", "signs": "agree"}, "clean": {"rev-vdW-DF2": -1.05, "r²SCAN+rVV10": -1.38, "optB88-vdW": -1.09, "RPBE": 0.24}}, "rise_of_the_top_from_the_clean_face_eV": {"rev-vdW-DF2": -0.94, "r²SCAN+rVV10": -0.9, "optB88-vdW": -0.9, "RPBE": -0.49, "range": "0.45 eV, 56% of their mean size (0.04 eV without RPBE)", "signs": "agree"}, "rates": {"about": "By transition-state theory, at kT/h over the highest in free energy of the top and the two sides, with no tunnelling, diffusion or count of equivalent paths. Where two fragments meet, a constant is per site, and is to be multiplied by both coverages. The adsorbate's atoms vibrate harmonically on a rigid slab, with imaginary modes and those under 50 cm⁻¹ raised to that, which understates the entropy of what is loosely bound. They leave out the layer's own vibrations and the entropy of its arrangements. The products apart have no energy here, so no rise to them is counted.", "°C": [200, 300, 400], "forward": {"rev-vdW-DF2_zero_point_change_to_the_top_eV": -0.07, "rev-vdW-DF2_prefactor_over_the_top_at_300_°C_per_s": "5.2e+12", "log10_rate_constant_per_s": {"rev-vdW-DF2": [8.1, 9.0, 9.6], "r²SCAN+rVV10": [8.3, 9.1, 9.7], "optB88-vdW": [8.1, 8.9, 9.5], "RPBE": [7.6, 8.6, 9.2], "range": [0.7, 0.5, 0.5], "range_without_RPBE": [0.2, 0.2, 0.2]}}, "from_the_gas": {"about": "Of an ideal gas that is trapped at every collision, and then either leaves or takes this step, on 15 sites a nm².", "collisions_per_site_and_s_at_10_Pa": [4800.0, 4400.0, 4000.0], "log10_chance_per_collision": {"rev-vdW-DF2": [0.0, 0.0, 0.0], "r²SCAN+rVV10": [0.0, 0.0, 0.0], "optB88-vdW": [0.0, 0.0, 0.0], "RPBE": [-3.5, -3.9, -4.1], "range": [3.5, 3.9, 4.1], "range_without_RPBE": [0.0, 0.0, 0.0]}}}, "in_rev-vdW-DF2": {"apart": {"Pt(CH3)2(CO)2*": "Pt to 4 Pt; C to 1 Pt (×2)", "CH3*": "C to 1 Pt"}, "along_the_path": {"before": {"eV_against_the_top_on_the_structures_mesh": -0.5, "parting_Pt1–C2_Å": 2.12, "bonded": "Pt to 4 Pt; C to 1 Pt (×2)"}, "top": {"eV_against_the_top_on_the_structures_mesh": 0.0, "parting_Pt1–C2_Å": 2.41, "bonded": "Pt to 4 Pt; C to 1 Pt (×3)"}, "after": {"eV_against_the_top_on_the_structures_mesh": -0.76, "parting_Pt1–C2_Å": 3.55, "bonded": "Pt to 4 Pt; C to 1 Pt (×3)"}}, "at_the_top": {"bonds_to_the_slab_Å": {"Pt1–Pt(l)": [2.73, 2.77, 2.83, 2.9], "C2–Pt(l)": [2.32], "C10–Pt(l)": [2.01], "C12–Pt(l)": [1.97]}, "own_bonds_Å": {"Pt1–C2": 2.41, "Pt1–C6": 2.14, "Pt1–C10": 2.04, "C10–O11": 1.18, "Pt1–C12": 2.07, "C12–O13": 1.18}, "bader_charge_e": -0.1, "bader_charges_e": {"Pt1": 0.32, "C2": -0.21, "C6": -0.11, "C10": 0.91, "O11": -1.07, "C12": 0.9, "O13": -1.06}, "work_function_eV": {"the_layer_alone": 5.58, "with_it": 5.49}, "wavenumbers_cm-1": "245i 38 54 72 89 96 107 124 136 160 198 230 236 298 346 388 419 451 472 489 508 554 718 774 837 1108 1185 1352 1387 1396 1415 1820 1846 2882 2959 2997 3055 3078 3093", "structure_Å": "Pt1 0.00 0.00 3.19; C2 2.04 -0.27 4.44; H3 2.44 0.73 4.60; H4 2.83 -1.05 4.48; H5 1.33 -0.55 5.24; C6 -1.57 0.65 4.50; H7 -2.37 -0.10 4.50; H8 -1.09 0.71 5.49; H9 -1.96 1.63 4.20; C10 0.48 1.98 3.24; O11 0.80 2.74 4.08; C12 -0.52 -1.91 3.80; O13 -0.98 -2.40 4.76; Pt(l) 0.16 2.17 1.26; Pt(l) 0.24 -2.61 2.12; Pt(l) -1.91 0.54 1.26; Pt(l) 2.41 -0.84 2.23"}}, "doubts": ["Some of these results are doubtful; see the notes after them."], "notes_on_the_results": {"doubts": ["In rev-vdW-DF2 2 of 5 starts of Pt(CH3)2(CO)2* didn't stay as they were. The lowest of those became Pt(CH3)2(CO)* + CO*, 0.52 eV below the given state, which may be short-lived.", "On PET-MAD 32 of 112 starts of Pt(CH3)2(CO)2* broke up, so it may split as it lands. Its state is only the lowest that stayed whole."]}, "run_times": ["a search for a fragment's layers with the learned potential PET-MAD (128 atoms): 9,086 s on 16 vCPUs (AMD EPYC).", "anneals by molecular dynamics, and relaxations with a learned potential, and not DFT (124 atoms): 121 s on one shared H100.", "relaxations with a learned potential, and not DFT (124 atoms): 1 s on one shared H100.", "rev-vdW-DF2 relaxation of a slab in our DFT code, 5 runs (124 atoms): 146 to 484 s each on 16 vCPUs (AMD EPYC).", "rev-vdW-DF2 single point on a slab in our DFT code, with a search for lower electronic states, 4 runs (124 to 137 atoms): 82 to 1,051 s each on 16 vCPUs (AMD EPYC, Intel Xeon).", "a search for a fragment's poses with the learned potential PET-MAD (137 atoms): 2,785 s on 16 vCPUs (Intel Xeon).", "a search for a step's saddles with the learned potential PET-MAD (137 atoms): 2,642 s on 16 vCPUs (Intel Xeon).", "rev-vdW-DF2 search for a saddle and its ends in our DFT code, with the learned potential PET-MAD choosing the steps (137 atoms): 2,896 s on 16 vCPUs (Intel Xeon).", "r²SCAN+rVV10 single point on a slab in our DFT code, with a search for lower electronic states, 2 runs (124 to 137 atoms): 460 to 641 s each on 16 vCPUs (Intel Xeon).", "optB88-vdW single point on a slab in our DFT code, with a search for lower electronic states, 2 runs (124 to 137 atoms): 141 to 150 s each on 16 vCPUs (Intel Xeon).", "RPBE single point on a slab in our DFT code, with a search for lower electronic states, 2 runs (124 to 137 atoms): 66 to 88 s each on 16 vCPUs (Intel Xeon).", "rev-vdW-DF2 force constants of an adsorbate by finite differences in our DFT code, 3 runs (137 atoms): 1,242 to 1,548 s each on 16 vCPUs (Intel Xeon)."]}